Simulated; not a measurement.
{"formula": "Cs2SrGeCl6", "space_group": "Fm-3m", "property": "band gap", "method": {"name": "HSE06, without phonons or spin–orbit coupling, but for the values that name the coupling", "program": "dft"}, "values": {"band_gap_eV": 4.66, "gap_type": "direct", "valence_top_at": "L", "conduction_bottom_at": "L", "least_direct_gap_eV": 4.66, "band_gap_with_spin_orbit_eV": 4.64}, "structure": {"cell": {"a": 10.882}, "sites": [["Cs", "8c", 0.25, 0.25, 0.25], ["Sr", "4a", 0, 0, 0], ["Ge", "4b", 0.5, 0.5, 0.5], ["Cl", "24e", 0.2583, 0, 0]], "relaxed_in": "r²SCAN+rVV10", "starting_structure": "a calculated one from the Alexandria database"}, "ground_state": {"method": "r²SCAN+rVV10", "program": "dft", "energy_above_hull_meV_per_atom": 46, "band_gap_eV": 4.04, "magnetic_order": "none"}, "notes_on_the_results": {"notes": ["The gap with spin–orbit coupling is HSE06's, less the 0.02 eV that the coupling takes from the gap in r²SCAN on this structure."], "on_the_method": {"known_error": "In our tests on ten ionic halides to which it gave 4 to 6 eV, HSE06 was 1.1 to 2.6 eV narrower than the measured band gap."}}, "run_times": {"this_property": ["HSE06 single point with band energies (10 atoms, 16 k-points, bands at 2 k-points): 10 s on 16 vCPUs (Intel Xeon).", "r²SCAN single point, 2 runs (10 atoms): 3 s (3×3×3 k-mesh) and 4 s (5×5×5 k-mesh) on 4 vCPUs (AMD EPYC).", "r²SCAN single point with band energies, 2 runs (10 atoms, 3×3×3 k-mesh): 3 s (bands at 3 k-points) and 6 s (bands at 21 k-points) on 4 vCPUs (AMD EPYC).", "r²SCAN+SOC single point with band energies (10 atoms, 3×3×3 k-mesh, with a search for the band edges over many further k-points): 5 s on 16 vCPUs (Intel Xeon).", "Together these used 5.1 vCPU-minutes.", "Of these, the runs added for a study of the band edges with spin–orbit coupling (methods run: r²SCAN, r²SCAN+SOC) used 2.4 vCPU-minutes.", "A calculation may also rest on runs that weren't added for it."]}}